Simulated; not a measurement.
{"formula": "Sc4NiCu2Zn", "space_group": "R-3m", "property": "plasma frequency and Fermi velocity", "method": {"name": "r²SCAN", "program": "The DFT code and BoltzTraP2 26.3.1", "known_error": "In our tests on 28 metals, its plasma frequencies missed the measured ones by 13% in the median and were mostly too high, most of all in the magnets Fe and FeSn, at 1.7 and 2.6 times the measured."}, "notes": ["BoltzTraP2 interpolated the bands from 2891 irreducible k-points. The sums over the Fermi surface are at 300 K, without spin–orbit coupling. The plasma frequency is Drude's, unscreened. All electrons are taken to have one mean free path λ, which isn't calculated. Correlations that make electrons heavier are left out."], "structure": {"cell": {"a": 4.583, "c": 22.392}, "sites": [["Sc", "6c", 0, 0, 0.1204], ["Sc", "6c", 0, 0, 0.3712], ["Ni", "3a", 0, 0, 0], ["Cu", "6c", 0, 0, 0.2461], ["Zn", "3b", 0, 0, 0.5]], "relaxed_in": "r²SCAN", "starting_structure": "a calculated one from the Alexandria database"}, "values": {"plasma_frequency_eV": 4.6, "rms_fermi_velocity_1e5_m_per_s": 4.87, "resistivity_times_mean_free_path_1e-16_ohm_m2": 11.6, "lowest_plasma_frequency_eV": 4.39, "highest_plasma_frequency_eV": 4.69, "resistivity_times_mean_free_path_along_best_axis_1e-16_ohm_m2": 11.2, "resistivity_times_mean_free_path_along_worst_axis_1e-16_ohm_m2": 12.5}, "ground_state": {"method": "r²SCAN", "program": "dft", "energy_above_hull_meV_per_atom": 2, "magnetic_order": "none"}, "notes_on_the_results": {"notes": ["The plasma frequency is 4.69 eV in the ab plane and 4.39 along c, with a root mean square of 4.60. On their own k-mesh, these sums have 0.58 states per eV and atom at the Fermi level.", "The resistivity times λ is 11.2 × 10⁻¹⁶ Ω m² in the ab plane and 12.5 along c, with a harmonic mean of 11.6."]}, "run_times": {"this_property": ["r²SCAN single point with band energies, 2 runs (8 atoms, 392 k-points): 20 s (bands at 58 k-points) and 26 s (bands at 144 k-points) on 4 vCPUs (AMD EPYC).", "r²SCAN single point with band energies, 8 runs (8 atoms, 392 k-points): from 13 s (bands at 396 k-points) to 25 s (bands at 1,445 k-points) on 16 vCPUs (AMD EPYC), summing to 2.3 min.", "BoltzTraP2, band interpolation and Boltzmann transport, 5 runs (8 atoms, 6 bands): from 3 s (58 irreducible k-points) to 45 s (2,891 irreducible k-points) on 4 vCPUs (AMD EPYC), summing to 64 s.", "Together these used 44 vCPU-minutes."]}}